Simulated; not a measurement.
{"formula": "KNdTe4", "space_group": "P4/nbm", "property": "lattice thermal conductivity", "of": {"temperature_K": 600}, "method": {"name": "the phonons' Boltzmann equation with three-phonon, four-phonon and isotope scattering, and wave-like tunnelling between branches, on forces from r²SCAN+rVV10", "program": "Our DFT code, phono3py 4.13 and FourPhonon 1.3, with our own scripts for the force constants", "known_error": "In our tests near 300 K, some in PBEsol, crystals that were too anharmonic for this method or had imaginary modes came out at 0.3 to 4 times the measured value."}, "notes": ["Wavevectors q are in the reciprocal axes of the conventional cell.", "Our tests of these vibrations against measurement had no crystal with a partly filled 4f shell in the core.", "The values leave out spin–orbit coupling.", "The remaining notes are on the crystal's structure and ground state.", "Nd is calculated as trivalent, with its 4f electrons held in the core, so their moment and levels are left out. Its PAW file is pslibrary's, regenerated with an added f projector that was set by agreement with VASP.", "Without spin–orbit coupling, a narrow gap in r²SCAN+rVV10 of a compound of Sb, Te, Hg or Tl can be too wide as well as too narrow.", "The ground state's values with spin–orbit coupling are our DFT code's without it, plus the changes that VASP finds in r²SCAN, since our DFT code can't add it with our PAW files that hold 4f electrons in the core."], "caution": "Some of these results are doubtful; see the notes after them.", "structure": {"origin_choice": 2, "cell": {"a": 6.921, "c": 8.686}, "sites": [["K", "2a", 0.25, 0.25, 0], ["Nd", "2b", 0.25, 0.25, 0.5], ["Te", "8m", 0.1073, 0.8927, 0.2807]], "relaxed_in": "r²SCAN+rVV10", "starting_structure": "a measured one from the Crystallography Open Database"}, "values": {"conductivity_W_per_m_K": null}, "ground_state": {"method": "r²SCAN+rVV10", "program": "our DFT code", "energy_above_hull_meV_per_atom": 0, "magnetic_order_without_4f_moments": "none"}, "notes_on_the_results": {"notes": ["The conductivity isn't settled, since in displacements as large as thermal motion's at 600 K the cubic forces are 31.5% of the harmonic ones, and we trust force constants of the lattice at rest only up to 30%. Its phonons' widths are on average 5.6% of their frequencies. The fitted force constants give no imaginary phonon.", "The solution itself came to 0.71 W/(m K), as a mean over directions. That and the figures below may be far off, and count as no values. In our tests, crystals that were too anharmonic mostly came out at 0.4 to 0.9 times their measured conductivities, but CuI at 4 times. The force constants were fitted to the forces in 76 randomly displaced supercells, with Born charges found by perturbation theory in our DFT code with r²SCAN.", "By direction, the solution came to 0.90 W/(m K) in the plane of a and b, and 0.35 along c.", "The heat capacity is 1.19 MJ/(m³ K). In displacements as large as classical thermal motion's, the cubic forces are 31% of the harmonic ones. The strongest bonds set that figure, which says little of a loosely held atom. Over all the modes, most of which carry little heat, the phonons' widths are on average 5.6% of their frequencies. Four-phonon collisions make 11% of the scattering of those that carry the heat.", "Half of the heat is carried by phonons below 32 cm⁻¹, and nine tenths below 78, in a spectrum that reaches 179 and whose widest gap runs from 155 to 169. Half is carried by free paths of over 9.0 nm, in modes that hold 1.2% of the heat capacity. Half is carried by phonons that are faster than 1.7 km/s, and half by those that live longer than 5.1 ps. These medians follow whichever modes still carry the heat, so more scattering can raise them. Those figures are of the mean over directions. In the worst one, half of the heat is carried by modes that hold 0.30% of the heat capacity, and the carriers' velocities have a median component that way of 0.99 km/s, and their lifetimes a median of 8.1 ps. In the best, those are 0.79%, 1.4 km/s and 4.7 ps.", "By frequency, 27% of the heat is carried below 20 cm⁻¹, and from there, in steps of 10 cm⁻¹, the shares are 19, 15, 15, 6, 4, 4, 3 and 3%, with 3% above 100. By branch, counted from the lowest at each wavevector, the first 6 carry 20, 26, 25, 5, 4 and 2%, and the other 30 together 18%.", "These are the 8 modes with the largest shares of the heat on this mesh of 567 wavevectors, each with its number of equivalent wavevectors, its frequency, speed and lifetime, and their joint share: branch 3 at q = (1/9, 0, 0), ×4, 18 cm⁻¹, 3.3 km/s, 27 ps, 6.7%; branch 3 at q = (1/9, 1/9, 0), ×4, 30 cm⁻¹, 3.7 km/s, 13 ps, 3.5%; branch 2 at q = (1/9, 0, 1/7), ×8, 17 cm⁻¹, 2.3 km/s, 15 ps, 3.2%; branch 2 at q = (1/9, 0, 0), ×4, 14 cm⁻¹, 2.6 km/s, 20 ps, 3.1%; branch 1 at q = (1/9, 0, 1/7), ×8, 13 cm⁻¹, 1.6 km/s, 30 ps, 3.0%; branch 3 at q = (1/9, 0, 1/7), ×8, 22 cm⁻¹, 2.8 km/s, 7.8 ps, 2.4%; branch 2 at q = (2/9, 1/9, 0), ×8, 23 cm⁻¹, 2.5 km/s, 11 ps, 2.1%; branch 3 at q = (1/9, 1/9, 1/7), ×8, 31 cm⁻¹, 3.4 km/s, 5.2 ps, 2.0%. The modes nearest Γ also stand for the longer waves that the mesh misses, so their shares, and those of the lowest frequencies, depend on the mesh.", "It would be 10% higher without four-phonon scattering, the same with one isotope of each element, and the same by relaxation times, which treat every collision as resisting the flow. Tunnelling between modes gives 18% of it, or 0.13 W/(m K), which is left out of the shares of the heat above. Our own correction for the longest sound waves, which phono3py's mesh samples poorly, gives 10% of the conductivity. In grains of 100 nm, whose walls scatter every phonon, it is 0.61 W/(m K), or 86% as much. That includes 0.13 W/(m K) of tunnelling, which was calculated again with the walls' scattering added to the modes' widths. Of the heat in those grains, tunnelling aside, half is carried below 36 cm⁻¹ and nine tenths below 82, and the lowest three branches carry 66%. With tunnelling, the conductivity within such a grain is 0.77 W/(m K) along a, 0.77 along b and 0.30 along c. Tunnelling isn't calculated again for the mean values without four-phonon scattering and with one isotope of each element, but is held at 0.13 W/(m K).", "By the fitted force constants, the lowest optical mode at Γ is 36 cm⁻¹, with 72% of its kinetic energy on Te and 26% on Nd; and the lowest mode of the waves that double the cell, at Z, is 23 cm⁻¹, moving the atoms mostly perpendicular to c, with 76% of its kinetic energy on Te and 24% on Nd. Under 40 cm⁻¹ the fit can be off by tens of cm⁻¹, and can hide a weak instability. A mode can be low because its atoms are heavy, so these shares needn't show which atom is held most loosely.", "At 600 K its phonons are strongly damped. Heat then also shifts their frequencies, which is left out, and can change the value by a third or more. The 4f levels of Nd, which scatter phonons and hold heat in a real crystal, are left out.", "A separate calculation of its harmonic spectrum, by frozen waves, found no imaginary mode at its own wavevectors."]}, "run_times": {"this_property": ["Drawing of randomly displaced supercells: 1 s on 4 vCPUs (AMD EPYC).", "Our DFT code, r²SCAN+rVV10 single point, 80 runs: from 25 s (36 atoms, 18 k-points) to 2.2 min (48 atoms, 18 k-points) on 16 vCPUs (AMD EPYC), summing to 69 min.", "Our DFT code, r²SCAN DFPT permittivity and Born charges with their ground state (12 atoms, 64 k-points, 240-point k-mesh for the field's response in a reduced basis): 6.5 min on 16 vCPUs (AMD EPYC).", "phono3py and FourPhonon, phonon Boltzmann transport with three-phonon scattering and randomly sampled four-phonon processes, after a fit of force constants to given forces (12 atoms, 567 three-phonon q-points): 1.8 min on 16 vCPUs (AMD EPYC).", "Together these used 21 vCPU-hours."]}}